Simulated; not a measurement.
{"formula": "TlAg3HfTe4", "space_group": "P-43m", "property": "orbital make-up of the electronic states", "method": {"name": "r²SCAN+rVV10, with Löwdin's projections of the states", "program": "our DFT code", "known_error": "In our tests on 61 crystals, our DFT code and VASP agreed within 0.05 eV on a centre and 1 point on a share nine times in ten, but another choice of orbitals often changes a share by 10 to 60% of itself, and typically moves a centre by 0.1 eV, or by 0.3 for an early metal's d and 0.7 for a metal's p."}, "notes": ["Our DFT code projects the states on free atoms' orbitals, made orthogonal by Löwdin's method, and our own script averages over energy, so counts and shares are approximate.", "A shell's centre is the mean energy of the middle 80% of its filled states, over all its element's atoms, and its marks are the means around their 10% and 90% points. Its count includes its share of the bonds, so a formally empty shell has one too.", "The shares of the highest filled and the lowest empty state are means over any states that are degenerate with them. Those within 0.3 eV can differ, since a flatter band nearby can outweigh that state.", "The rest of the states lies in shells that aren't named, such as most elements' outer s, or in no orbital, as between the atoms. Most metals' empty p shells aren't projected on, so their neighbours' counts and shares take in part of that weight.", "These states are calculated without spin–orbit coupling, which would split Hf 5d, Te 5p and Tl 6p.", "The remaining notes are on the crystal's structure and ground state.", "r²SCAN+rVV10 puts Cu's and Ag's filled d levels too high, so such a compound's gap is typically 0.6 to 1.1 eV too narrow, and can close.", "With spin–orbit coupling a gap in r²SCAN+rVV10 is usually too narrow, so it needn't be nearer the real one than the gap without."], "values": {"filled_shells": {"Tl 6s": {"electrons_per_atom": 1.9, "centre_eV": -4.61, "lower_mark_eV": -6.6, "upper_mark_eV": -0.6}, "Tl 6p": {"electrons_per_atom": 1.1, "centre_eV": null, "lower_mark_eV": null, "upper_mark_eV": -1.4}, "Ag 4d": {"electrons_per_atom": 9.9, "centre_eV": -3.7, "lower_mark_eV": -4.3, "upper_mark_eV": -2.2}, "Hf 5d": {"electrons_per_atom": 3.0, "centre_eV": -2.22, "lower_mark_eV": null, "upper_mark_eV": -0.6}, "Te 5s": {"electrons_per_atom": 1.8, "centre_eV": -10.86, "lower_mark_eV": -11.4, "upper_mark_eV": -8.1}, "Te 5p": {"electrons_per_atom": 4.6, "centre_eV": -2.27, "lower_mark_eV": -4.5, "upper_mark_eV": -0.5}}, "shares_within_0.3_eV_of_the_valence_band_top_percent": {"Te 5p": 77, "Ag 4d": 17, "Hf 5d": 1, "Tl 6p": 1, "the rest": 3}, "shares_within_0.3_eV_of_the_conduction_band_bottom_percent": {"Hf 5d": 42, "Tl 6p": 26, "Te 5p": 7, "Te 5s": 6, "Ag 4d": 2, "the rest": 16}, "shares_of_the_highest_filled_state_percent": {"Te 5p": 80, "Ag 4d": 18, "the rest": 2}, "shares_of_the_lowest_empty_state_percent": {"Hf 5d": 43, "Tl 6p": 32, "Te 5s": 8, "Te 5p": 5, "Ag 4d": 2, "the rest": 11}}, "structure": {"cell": {"a": 6.764}, "sites": [["Tl", "1a", 0, 0, 0], ["Ag", "3c", 0, 0.5, 0.5], ["Hf", "1b", 0.5, 0.5, 0.5], ["Te", "4e", 0.2687, 0.2687, 0.2687]], "relaxed_in": "r²SCAN+rVV10", "starting_structure": "a calculated one from the Open Quantum Materials Database"}, "ground_state": {"method": "r²SCAN+rVV10", "program": "our DFT code", "energy_above_hull_meV_per_atom": 118, "magnetic_order": "none"}, "notes_on_the_results": {"notes": ["Part of Tl 6p lies far down, among the s bands, which pull its lower mark down to −10.9 eV, and can pull its centre too, which comes out at −3.99 eV, so neither is given as a value.", "Part of Hf 5d lies far down, among the s bands, which pull its lower mark down to −7.1 eV, so that isn't given as a value.", "Energies are from the valence-band top, and states are counted down to −12 eV, or −17 for Tl 6s, Tl 6p, Hf 5d, Te 5s and Te 5p. A shell may have gaps between its marks, so its centre is a mean and needn't be a level. Weight in a distant band can pull a mark far out, and the centre too."]}, "run_times": {"this_property": ["Our DFT code, r²SCAN+rVV10 single point with density of states (9 atoms, 4×4×4 k-mesh, 8×8×8 k-mesh for the density of states): 22 s on 16 vCPUs (Intel Xeon)."]}}